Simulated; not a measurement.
{"formula": "Co4Ni", "space_group": "Immm", "property": "electric field gradients and quadrupole couplings", "method": {"name": "r²SCAN", "program": "our DFT code", "known_error": "In our tests on 74 crystals, none a known magnet or with a U, 83 quadrupole couplings lay typically 10% from the measured ones, but small ones can be far off, and in four salts with nearly degenerate d orbitals Fe's Mössbauer splittings were mostly 1.6 to 3 times too large."}, "notes": ["The gradients are for atoms at rest. Vzz is the tensor's principal value of largest size. A coupling is the size of eQVzz/h, for the isotope's tabulated quadrupole moment Q (Stone, IAEA, INDC(NDS)-0833, 2021). A site's number counts its element's sites in the structure's order.", "The gradient at Ni is less sure than the known error says. In our repeats of gradients over 0.3 × 10²¹ V/m² that passed our other checks, our DFT code's and VASP's sizes differed by over a quarter at 17 of 48 sites of Ni and 12 of 44 of Ir, against 4% of all others.", "The gradients are those of the magnetic state, whose order, uneven filling of the orbitals or slight distortion can give a site a gradient or an asymmetry that the structure's symmetry forbids. Where it makes a site's atoms differ, the largest is given. An NQR line leaves out the hyperfine field of that order, which would split it.", "The remaining notes are on the crystal's structure and ground state.", "r²SCAN puts the magnetic metals Cr, Fe and Co too low in energy beside many of their compounds, so one that has been made can seem unstable, most of all where that element is among its competing phases.", "r²SCAN can give a metal moments that are too large, or that the real one lacks, and can choose the wrong order."], "caution": "Some of these results are doubtful; see the notes after them.", "structure": {"cell": {"a": 2.469, "b": 3.503, "c": 12.396}, "sites": [["Co", "4i", 0, 0, 0.1997], ["Co", "4i", 0, 0, 0.3988], ["Ni", "2a", 0, 0, 0]], "relaxed_in": "r²SCAN", "starting_structure": "a calculated one from the Alexandria database"}, "values": {"sites": {"Co1": {"Vzz_1e21_V_per_m2": 0.84, "asymmetry": 0.95, "Vzz_axis": "along c (along its bonds to Co and Ni)", "isotope": "59Co", "quadrupole_coupling_size_MHz": 8.49, "highest_NQR_line_MHz": 1.64}, "Co2": {"Vzz_1e21_V_per_m2": -0.51, "asymmetry": 0.39, "Vzz_axis": "along b", "isotope": "59Co", "quadrupole_coupling_size_MHz": 5.17, "highest_NQR_line_MHz": 1.09}, "Ni": {"Vzz_1e21_V_per_m2": -1.0, "asymmetry": 0.29, "isotope": "61Ni", "quadrupole_coupling_size_MHz": 3.91, "highest_NQR_line_MHz": 1.98}}}, "ground_state": {"method": "r²SCAN", "program": "our DFT code", "energy_above_hull_meV_per_atom": 28, "magnetic_order": "ferromagnetic"}, "notes_on_the_results": {"notes": ["By Löwdin's projections, Co1's d orbitals hold 7.77 electrons, and dxy + dx²−y² − (dxz + dyz)/2 − dz² is +0.02, with z along the axis of Vzz; Co2's d orbitals hold 7.74 electrons, and dxy + dx²−y² − (dxz + dyz)/2 − dz² is −0.02, with z along the axis of Vzz. These counts move charge from anions to cations, so they compare only between sites with like neighbours, and to about 0.03 electron. A positive imbalance makes Vzz more positive, but uneven p orbitals, which aren't counted, often outweigh it.", "At Ni, a coarser mesh of k-points may change the gradient by up to a quarter, or by 0.04 × 10²¹ V/m² where it is small.", "Where the asymmetry is near 1, Vzz's sign and axis say little."]}, "run_times": {"this_property": ["Our DFT code, r²SCAN single point with electric field gradients, 2 runs (5 atoms, spin-polarised): 60 s (3,840 k-points) and 93 s (7,500 k-points) on 16 vCPUs (AMD EPYC).", "Our DFT code, r²SCAN single point (5 atoms, 1,620 k-points, spin-polarised): 95 s on 4 vCPUs (AMD EPYC).", "Together these used 47 vCPU-minutes."]}}